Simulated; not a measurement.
{"formula": "BaPtF6", "space_group": "R-3m", "property": "surface energy and band edges", "of": {"face": "(1 1 -2 0)", "termination": "2 F, with BaPtF2 at 1.31 Å beneath it as cut"}, "method": {"name": "r²SCAN on a slab, with HSE06 for the band edges that are marked so", "program": "dft", "known_error": "In our tests on ten faces, ionisation energies were on average 0.4 eV off in HSE06 and 0.8 in r²SCAN, and up to 1.1 and 1.7 too low (MgO), and seven faces' affinities 0.3 and 0.4 eV off on average, and up to 0.9 and 1.2; the surface energy is untested."}, "notes": ["The band edges are the crystal's own, and leave out the face's states in the gap.", "The cut breaks 12.7 Ba–F (2.81 Å) bonds per nm², for the two new faces together.", "The slab is bare and stoichiometric. A learned potential (PET-OMat) chose its cut and starting positions, from which r²SCAN relaxed it, with its middle held. A reconstruction may have been missed.", "The remaining notes are on the crystal's structure and ground state.", "In our tests on compounds of Rh, Ir, Pd, Pt or Au with oxygen or a halogen, the gap in r²SCAN was typically 30 to 50% narrower than HSE06's, which may itself be too wide.", "With spin–orbit coupling a gap in r²SCAN is usually too narrow, so it needn't be nearer the real one than the gap without."], "values": {"surface_energy_J_per_m2": 0.28, "ionisation_energy_eV": 8.09, "electron_affinity_eV": 4.97, "ionisation_energy_hse06_eV": 9.29, "electron_affinity_hse06_eV": 4.49, "gap_at_face_eV": 2.87, "filled_surface_states_above_valence_top_eV": 0.24, "tensile_surface_stress_averaged_over_directions_N_per_m": 0.6, "outer_atoms_move_out_from_slab_middle_A": {"F": 0.01}}, "structure": {"cell": {"a": 7.488, "c": 7.263}, "sites": [["Ba", "3a", 0, 0, 0], ["Pt", "3b", 0, 0, 0.5], ["F", "18h", 0.117, 0.883, 0.6671]], "relaxed_in": "r²SCAN", "starting_structure": "a calculated one from the Open Quantum Materials Database", "slab": {"atoms": 40, "thickness_A": 18.7, "surface_cell": {"a": 4.95, "b": 6.49, "gamma": 102.5}}}, "ground_state": {"method": "r²SCAN", "program": "dft", "energy_above_hull_meV_per_atom": 5, "magnetic_order": "none"}, "notes_on_the_results": {"notes": ["The values leave out spin–orbit coupling, which takes the crystal's gap from 3.11 to 2.86 eV, and can move both band edges.", "The remaining notes are on the crystal's structure and ground state.", "The crystal lies 5 meV per atom above another structure of this formula, one from OQMD in space group R-3."]}, "run_times": {"this_property": ["The learned potential PET-OMat, first guess at the structure, which DFT may not use (8 atoms): 14 s on 4 vCPUs (AMD EPYC).", "The learned potential PET-OMat, screening and relaxations of candidate slabs, 3 runs (at most 128 atoms): from 49 s (1 face) to 8.7 min (13 faces) on 16 vCPUs, summing to 11 min.", "r²SCAN relaxation in a fixed cell, 6 runs (cell with vacuum): from 11 s (24 atoms, 12 k-points, 4 steps) to 36 s (64 atoms, 9 k-points, 5 steps) on 16 vCPUs (AMD EPYC), summing to 2.2 min.", "r²SCAN single point, 7 runs: from 7 s (8 atoms, 108 k-points) to 37 s (40 atoms, 4 k-points, cell with vacuum) on 4 vCPUs (AMD EPYC), summing to 2.2 min.", "r²SCAN single point, 5 runs (cell with vacuum): from 13 s (40 atoms, 9 k-points) to 23 s (64 atoms, 9 k-points) on 16 vCPUs (AMD EPYC), summing to 82 s.", "r²SCAN single point with band energies, 3 runs (cell with vacuum): from 32 s (48 atoms, 15 k-points, bands at 22 k-points) to 45 s (64 atoms, 9 k-points, bands at 16 k-points) on 16 vCPUs (AMD EPYC), summing to 2.0 min.", "r²SCAN single point with band energies, 2 runs (8 atoms, bands at 1 k-point): 5 s (54 k-points) and 5 s (80 k-points) on 4 vCPUs (AMD EPYC).", "HSE06 single point with band energies (8 atoms, 54 k-points, bands at 3 k-points): 11 s on 16 vCPUs (AMD EPYC).", "HSE06 single point, 3 runs (cell with vacuum): from 19 s (24 atoms, 6 k-points) to 45 s (40 atoms, 4 k-points) on 16 vCPUs (AMD EPYC), summing to 1.7 min.", "Together these used 5.0 vCPU-hours.", "These runs were for 3 cuts of its faces together."]}}